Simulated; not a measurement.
{"formula": "V2FeCo", "space_group": "P4/mmm", "property": "orbital make-up of the electronic states", "method": {"name": "r²SCAN, with Löwdin's projections of the states", "program": "our DFT code", "known_error": "In our tests on 61 crystals, our DFT code and VASP agreed within 0.05 eV on a centre and 1 point on a share nine times in ten, but another choice of orbitals often changes a share by 10 to 60% of itself, and typically moves a centre by 0.1 eV, or by 0.3 for an early metal's d and 0.7 for a metal's p."}, "notes": ["Our DFT code projects the states on free atoms' orbitals, made orthogonal by Löwdin's method, and our own script averages over energy, so counts and shares are approximate.", "A shell's centre is the mean energy of the middle 80% of its filled states, over all its element's atoms, and its marks are the means around their 10% and 90% points. Its count includes its share of the bonds, so a formally empty shell has one too.", "Energies are from the Fermi level, and states are counted down to −12 eV, or −17 for V 3d. A shell may have gaps between its marks, so its centre is a mean and needn't be a level. Weight in a distant band can pull a mark far out, and the centre too.", "Densities of states are of both spins, and are converged to about 5%, except beside narrow peaks and in dips. Those at the Fermi level are averaged over about 0.1 eV, so beside a steep edge they take in its tail.", "The rest of the states lies in shells that aren't named, such as most elements' outer s, or in no orbital, as between the atoms. Most metals' empty p shells aren't projected on, so their neighbours' counts and shares take in part of that weight.", "The remaining notes are on the crystal's structure and ground state.", "r²SCAN puts the magnetic metals Cr, Fe and Co too low in energy beside many of their compounds, so one that has been made can seem unstable, most of all where that element is among its competing phases.", "r²SCAN can give a metal moments that are too large, or that the real one lacks, and can choose the wrong order."], "structure": {"cell": {"a": 4.069, "c": 2.931}, "sites": [["V", "2e", 0, 0.5, 0.5], ["Fe", "1a", 0, 0, 0], ["Co", "1c", 0.5, 0.5, 0]], "relaxed_in": "r²SCAN", "starting_structure": "a calculated one from the Alexandria database"}, "values": {"filled_shells": {"V 3d": {"electrons_per_atom": 4.0, "centre_eV": -2.21, "lower_mark_eV": -4.3, "upper_mark_eV": -0.5}, "Fe 3d": {"electrons_per_atom": 6.8, "centre_eV": -2.71, "lower_mark_eV": -4.2, "upper_mark_eV": -1.0}, "Co 3d": {"electrons_per_atom": 7.7, "centre_eV": -2.71, "lower_mark_eV": -4.3, "upper_mark_eV": -1.3}}, "states_at_the_fermi_level_per_eV_per_atom": 0.85, "mean_states_per_eV_per_atom_in_ranges_from_the_fermi_level": {"−1.5 to 0 eV": 0.9, "−0.3 to 0 eV": 0.77, "0 to 0.3 eV": 1.11, "0 to 1.5 eV": 1.21}, "shares_at_the_fermi_level_percent": {"V 3d": 63, "Fe 3d": 19, "Co 3d": 7, "the rest": 12}, "states_at_the_fermi_level_per_eV_per_atom_of_its_element": {"V 3d": 1.07, "Fe 3d": 0.65, "Co 3d": 0.23}}, "ground_state": {"method": "r²SCAN", "program": "our DFT code", "energy_above_hull_meV_per_atom": 94, "magnetic_order": "ferrimagnetic"}, "notes_on_the_results": {"notes": ["Within 1.5 eV of the Fermi level the density of states, per eV and atom and averaged over about 0.1 eV, is highest (2.20) at the upper end of that range. Within 1.5 eV of the Fermi level it is lowest (0.68) at −0.40 eV.", "The remaining notes are on the crystal's structure and ground state.", "The crystal's relaxation began in space group I4/mmm with 8 atoms in the primitive cell, and ended within 0.03 Å of the higher symmetry of space group P4/mmm."]}, "run_times": {"this_property": ["Our DFT code, r²SCAN single point with density of states (8 atoms, 9×9×9 k-mesh, 16×16×16 k-mesh for the density of states, spin-polarised): 67 s on 16 vCPUs (Intel Xeon)."]}}